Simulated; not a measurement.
{"formula": "CeB6", "space_group": "Pm-3m", "property": "sound speeds, the Debye temperature, and rough estimates of the thermal conductivity", "method": {"name": "Christoffel's equation for sound, starting from the crystal as relaxed in revPBE", "program": "dft", "run_in": "revPBE", "by_quantity": ["Debye temperature, longitudinal speed of sound, transverse speed of sound: revPBE, from the elastic constants"], "in_general": "The elastic constants, from strained cells in the ground state's own method, give the speeds and the Debye temperature. Cahill's model gives the conductivity of a glass, and Slack's formula a rough one for the crystal, with no scattering calculated and the anharmonicity guessed from Poisson's ratio. In our test on 51 measured crystals, with r²SCAN's elastic constants, Slack's was typically off by a factor of 2.6, either way. The ground state's own program gives the stresses. Our own scripts fit the elastic constants to them, and apply the published formulas."}, "structure": {"cell": {"a": 4.14}, "sites": [["Ce", "1a", 0, 0, 0], ["B", "6f", 0.1987, 0.5, 0.5]], "relaxed_in": "revPBE", "starting_structure": "a measured one from the Crystallography Open Database"}, "values": {"longitudinal_sound_speed_of_a_polycrystal_in_km/s": 8.13, "shear_sound_speed_of_a_polycrystal_in_km/s": 4.91, "Debye_mean_of_the_sound_speeds_in_km/s": 5.22, "highest_sound_speed_in_any_direction_in_km/s": 9.85, "lowest_sound_speed_in_any_direction_in_km/s": 3.84, "acoustic_impedance_of_a_polycrystal_in_MRayl": 39.0, "Debye_temperature_from_the_elastic_constants_in_K": 718, "least_lattice_thermal_conductivity_at_300_K_by_Cahill's_model_in_W/(m_K)": 1.54, "lattice_thermal_conductivity_at_300_K_by_Slack's_formula_in_W/(m_K)": null}, "notes_on_the_results": {"notes": ["Sound, from the elastic constants by the DFT code's revPBE: in a polycrystal 8.13 km/s lengthwise and 4.91 in shear, from a bulk modulus of 163 GPa, a shear modulus of 115 GPa and a density of 4.80 g/cm³. Its acoustic impedance is 39.0 MRayl.", "The three waves' speeds in km/s are 9.85, 3.84 and 3.84 along a. Over all directions they range from 3.84 to 9.85.", "Debye temperature: 718 K, from a mean speed of 5.22 km/s, which is over the single crystal's directions and weights the slowest waves most.", "Cahill's model gives 1.54 W/(m K) at 300 K for the conductivity that its lattice would have as a glass, which is roughly the least that it could have.", "In revPBE it is a metal, whose electrons carry and scatter heat, so Slack's estimate is left out."]}, "run_times": {"this_calculation": ["revPBE relaxation in a fixed cell for the elastic constants, 5 runs (14 atoms, 2,048 k-points, spin-polarised): from 18 s (3 steps) to 4.5 min (8 steps) on 16 vCPUs, summing to 10 min.", "revPBE relaxation in a fixed cell for the elastic constants, with its SCF unconverged (14 atoms, 2,048 k-points, spin-polarised): 1.8 min on 16 vCPUs (AMD EPYC).", "Together these used 3.2 vCPU-hours."]}}